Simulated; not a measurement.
{"formula": "K2TlRuCl6", "space_group": "P-1", "property": "orbital make-up of the electronic states", "method": {"name": "r²SCAN+rVV10, with Löwdin's projections of the states", "program": "our DFT code", "known_error": "In our tests on 61 crystals, our DFT code and VASP agreed within 0.05 eV on a centre and 1 point on a share nine times in ten, but another choice of orbitals often changes a share by 10 to 60% of itself, and typically moves a centre by 0.1 eV, or by 0.3 for an early metal's d and 0.7 for a metal's p."}, "notes": ["Our DFT code projects the states on free atoms' orbitals, made orthogonal by Löwdin's method, and our own script averages over energy, so counts and shares are approximate.", "A shell's centre is the mean energy of the middle 80% of its filled states, over all its element's atoms, and its marks are the means around their 10% and 90% points. Its count includes its share of the bonds, so a formally empty shell has one too.", "Energies are from the valence-band top, and states are counted down to −12 eV, or −17 for K 3p, Tl 6s, Tl 6p and Cl 3p. A shell may have gaps between its marks, so its centre is a mean and needn't be a level. Weight in a distant band can pull a mark far out, and the centre too.", "The shares of the highest filled and the lowest empty state are means over any states that are degenerate with them. Those within 0.3 eV can differ, since a flatter band nearby can outweigh that state.", "The rest of the states lies in shells that aren't named, such as most elements' outer s, or in no orbital, as between the atoms. Most metals' empty p shells aren't projected on, so their neighbours' counts and shares take in part of that weight.", "These states are calculated without spin–orbit coupling, which would split Tl 6p.", "The remaining notes are on the crystal's structure and ground state.", "Without a U, the gap in r²SCAN+rVV10 of a compound with moments on an open d shell can be several times too narrow.", "The magnetic orders were compared without spin–orbit coupling, which is strong on Ru, and can change which is lowest.", "r²SCAN+rVV10 can choose the wrong magnetic order, or give one to a crystal that really has none."], "values": {"filled_shells": {"K 3p": {"electrons_per_atom": 6.0, "centre_eV": -13.23, "lower_mark_eV": -13.3, "upper_mark_eV": -13.2}, "Tl 6s": {"electrons_per_atom": 1.9, "centre_eV": -4.21, "lower_mark_eV": -6.2, "upper_mark_eV": -1.3}, "Tl 6p": {"electrons_per_atom": 0.8, "centre_eV": null, "lower_mark_eV": null, "upper_mark_eV": -2.1}, "Ru 4d": {"electrons_per_atom": 6.6, "centre_eV": -2.25, "lower_mark_eV": -4.9, "upper_mark_eV": -0.1}, "Cl 3p": {"electrons_per_atom": 5.5, "centre_eV": -3.24, "lower_mark_eV": -4.9, "upper_mark_eV": -1.8}}, "shares_within_0.3_eV_of_the_valence_band_top_percent": {"Ru 4d": 73, "Cl 3p": 24, "Tl 6p": 1, "the rest": 2}, "shares_within_0.3_eV_of_the_conduction_band_bottom_percent": {"Ru 4d": 76, "Cl 3p": 19, "Tl 6p": 2, "Tl 6s": 1, "the rest": 2}, "shares_of_the_highest_filled_state_percent": {"Ru 4d": 71, "Cl 3p": 26, "Tl 6s": 1, "the rest": 2}, "shares_of_the_lowest_empty_state_percent": {"Ru 4d": 78, "Cl 3p": 15, "Tl 6p": 5, "the rest": 2}}, "structure": {"cell": {"a": 6.794, "b": 7.039, "c": 7.55, "alpha": 63.88, "beta": 63.53, "gamma": 64.48}, "sites": [["K", "2i", 0.2664, 0.2269, 0.2732], ["Tl", "1a", 0, 0, 0], ["Ru", "1h", 0.5, 0.5, 0.5], ["Cl", "2i", 0.1774, 0.372, 0.6518], ["Cl", "2i", 0.2758, 0.7941, 0.6526], ["Cl", "2i", 0.3922, 0.7276, 0.1947]], "relaxed_in": "r²SCAN+rVV10", "starting_structure": "a calculated one from the Alexandria database"}, "ground_state": {"method": "r²SCAN+rVV10", "program": "our DFT code", "energy_above_hull_meV_per_atom": 47, "magnetic_order": "antiferromagnetic"}, "notes_on_the_results": {"notes": ["Part of Tl 6p lies far down, among the s bands, which pull its lower mark down to −15.6 eV, and can pull its centre too, which comes out at −6.58 eV, so neither is given as a value.", "The highest energy at which K 3p holds most of the states is −13.16 eV, and the next band begins 2.25 eV above that.", "The remaining notes are on the crystal's structure and ground state.", "The crystal's relaxation began in space group R-3 with 10 atoms in the primitive cell, and didn't keep that symmetry."]}, "run_times": {"this_property": ["Our DFT code, r²SCAN+rVV10 single point with density of states (20 atoms, 48 k-points, 384-point k-mesh for the density of states, spin-polarised): 3.7 min on 16 vCPUs (Intel Xeon)."]}}